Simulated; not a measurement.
{"formula": "La2In3NpTe6", "space_group": "C2/m", "property": "magnetic ordering temperature, exchange couplings and magnons", "method": {"name": "r²SCAN+rVV10 fit to collinear orders' energies, with a classical Monte Carlo", "program": "The DFT code and UppASD 6.0.2", "known_error": "Our tests had too few crystals with such spins to give its error."}, "notes": ["These values belong to the calculated collinear order, which may well not be the real one, and another order would have others.", "The couplings are from the energies of collinear orders, with the relaxed crystal held. 10 runs were made, in cells of up to 24 atoms. The k-meshes have 24 to 32 points.", "The Curie–Weiss temperature is much rougher than an ordering temperature, and can have the wrong sign where couplings compete.", "With the same couplings, quantum spins S would have mean-field and Curie–Weiss temperatures (S + 1)/S times as large as these classical ones.", "The remaining notes are on the crystal's structure and ground state.", "A partly filled 5f shell has several states in r²SCAN, and a calculation can end in one that is up to 0.1 eV per atom above the lowest, with another gap and another ranking of the magnetic orders.", "The ground state's moments on neptunium are the spins alone, without the orbital moments that spin–orbit coupling brings. The real moments on neptunium, and their order, may be quite different, or they may vanish.", "The ground state's band edges weren't searched for again with spin–orbit coupling, so its gap with that may be too wide. The ground state's two gaps alone don't show whether spin–orbit coupling has inverted the bands.", "With moments on an open 5f shell, the gap in r²SCAN+rVV10 was typically one to two thirds of HSE06's in our tests, both without spin–orbit coupling, which may narrow them.", "With spin–orbit coupling a gap in r²SCAN+rVV10 is usually too narrow, unless the bands are inverted, so it needn't be nearer the real one than the gap without.", "r²SCAN+rVV10 can choose the wrong magnetic order, or give one to a crystal that really has none."], "caution": "Some of these results are doubtful; see the notes after them.", "values": {"neel_temperature_K": null}, "structure": {"cell": {"a": 7.884, "b": 13.651, "c": 8.434, "beta": 108.15}, "sites": [["La", "4g", 0, 0.1665, 0], ["In", "2c", 0, 0, 0.5], ["In", "4h", 0, 0.3327, 0.5], ["Np", "2b", 0, 0.5, 0], ["Te", "4i", 0.2493, 0, 0.2306], ["Te", "8j", 0.24, 0.3362, 0.2286]], "relaxed_in": "r²SCAN+rVV10", "starting_structure": "a calculated one from the Alexandria database"}, "ground_state": {"method": "r²SCAN+rVV10", "program": "dft", "energy_above_hull_meV_per_atom": 89, "magnetic_order": "antiferromagnetic"}, "notes_on_the_results": {"notes": ["The fit is too poor for any of the figures below to be given as a value. Such a misfit comes from couplings of more than two spins, from orbitals that are filled differently in different orders, or from longer couplings than could be fitted.", "They are fitted to E = −Σ J e·e over pairs of unit vectors, so a positive J favours parallel spins. There are 3 couplings, out to 8.4 Å, which take in those of longer bonds. Of the couplings, 2 are too small to tell from none, and taken as none. The fit misses the energies by 0.43 meV per spin, where those energies span 1.5 meV per spin. The spins are Np 4.0 μB, by the orders' net moments. Spin–orbit coupling is left out, and the functional describes the f moments of Np badly, so what follows may be far from the truth.", "The chief couplings in meV, each with the first atom's number of such neighbours: Np–Np −0.25 (4 at 7.88 Å).", "All of one atom's couplings add up to: Np −1.01 meV.", "Cooled in UppASD, the model ends in a spiral or canted state, 1.0 meV per spin below this order. In that state the Np–Np pairs at 7.88 Å that are parallel in this order have a mean cosine of −1.00.", "In a classical Monte Carlo (UppASD) the cooled state orders at 1.7 K, against 3.9 K in mean field. That state isn't the collinear order that was calculated. In one direction its order has next to no stiffness, since its layers or chains are hardly coupled or since couplings cancel, and a lone layer or chain of such spins never quite orders. So the Monte Carlo's figure is only an estimate: the temperature at which the order spreads across the finite sample that was simulated, or across one of its layers. Whether and where the real crystal orders would depend on its anisotropy and on quantum fluctuations, which are left out. The Curie–Weiss temperature is −3.9 K for these classical spins.", "The remaining notes are on the crystal's structure and ground state.", "The spins lie 7.9 Å or more apart and hardly couple, so they would be paramagnetic at all but the lowest temperatures."]}, "run_times": {"this_property": ["r²SCAN+rVV10 single point, 10 runs (24 atoms, spin-polarised): from 50 s to 7.7 min (both of those: 32 k-points) on 16 vCPUs, summing to 22 min.", "UppASD, classical Heisenberg Monte Carlo temperature scan with the model's ground state (2 spins and 4 couplings per cell, supercells of some thousands of spins): 55 s on 16 vCPUs (AMD EPYC).", "Together these used 6.2 vCPU-hours."]}}